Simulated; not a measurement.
{"formula": "NaMgF3", "space_group": "Pnma", "property": "relaxed structure and ground state", "method": {"name": "r²SCAN", "program": "VASP 6.6.1", "in_general": "The crystal is relaxed with density functional theory in VASP, a plane-wave PAW code, using r²SCAN, a meta-GGA functional, with spin. DFT starts from a learned potential's guess (PET-MAD or PET-OMat) where that lies near the starting structure, and from the starting structure too where the guess goes far. A few collinear magnetic orders are tried wherever a moment survives, and the relaxation keeps the starting symmetry unless such an order lowers it. All this is at 0 K, for perfectly ordered crystals, without zero-point energy, spin–orbit coupling, a Hubbard U or long-range dispersion forces. VASP gives the energies, forces and stresses, and our own optimiser moves the atoms and the cell, with the stress corrected for the finite cutoff."}, "values": {"volume_Å3_per_atom": 11.03, "density_g_per_cm3": 3.14, "formation_energy_eV_per_atom": -3.54, "cohesive_energy_eV_per_atom": 4.6, "band_gap_eV": 8.1, "least_direct_gap_eV": 8.1, "magnetic_order": "none"}, "structure": {"cell": {"a": 5.47, "b": 7.6, "c": 5.306}, "sites": [["Na", "4c", 0.0526, 0.25, 0.4857], ["Mg", "4a", 0, 0, 0], ["F", "4c", 0.4691, 0.25, 0.5952], ["F", "8d", 0.2042, 0.5499, 0.7013]], "relaxed_in": "r²SCAN", "starting_structure": "a measured one from the Crystallography Open Database", "before_relaxation": {"space_group": "Pnma", "cell": {"a": 5.489, "b": 7.669, "c": 5.362}, "sites": [["Na", "4c", 0.044, 0.25, 0.4906], ["Mg", "4a", 0, 0, 0], ["F", "4c", 0.4727, 0.25, 0.5863], ["F", "8d", 0.2041, 0.547, 0.703]]}}, "measured": ["Measured at 300 K: a = 5.489 Å, b = 7.669 Å and c = 5.362 Å (Mitchell et al., Physics and Chemistry of Minerals, 2007; COD 9010943). The relaxed volume is 2.3% smaller. In the measured cell, the relaxed fractional coordinates put every atom within 0.06 Å of its measured place."], "notes_on_the_results": {"notes": ["Relaxed NaMgF₃: space group Pnma, 20 atoms in the primitive cell, 11.03 Å³ per atom, 3.14 g/cm³", "Neighbours: Na has 8 F at 2.27 to 2.68 Å [1 more F at 3.12 Å]. Mg has 6 F (2 at 1.97 and 4 at 1.98 Å) [MgF₆ octahedron]. F1 has 2 Mg at 1.97 Å (149° apart) and 2 Na at 2.27 and 2.35 Å. F2 has 2 Mg at 1.98 Å (149° apart) and 3 Na (1 at 2.30, 1 at 2.52 and 1 at 2.68 Å). The shortest Na–Mg distance is 3.10 Å, Na–Na 3.71 Å and Mg–Mg 3.80 Å.", "Formation energy: −3.540 eV per atom, from bcc Na (space group Im-3m), hcp Mg (space group P6_3/mmc) and F₂ molecules.", "Magnetism: no moments survive from a start with parallel spins.", "Band gap (r²SCAN): 8.10 eV, direct, at Γ. The valence bands are as high at a point near k = (0.03, 0.29, 0.03), to within 0.01 eV. Here k is in the reciprocal axes of the conventional cell."]}, "run_times": {"this_calculation": ["The learned potential PET-MAD, first guess at the structure, which DFT may not use (20 atoms): 10 s on 4 vCPUs (AMD EPYC).", "VASP, r²SCAN single point, 2 runs (20 atoms): 3.5 min (24 k-points, spin-polarised, light settings) and 4.5 min (96 k-points) on 4 vCPUs (Intel Xeon).", "The learned potential PET-OMat, finite-difference Hessian to precondition DFT's relaxation (20 atoms): 12 s on 4 vCPUs (AMD EPYC).", "VASP, r²SCAN relaxation (20 atoms, 24 k-points, 2 steps): 97 s on 16 vCPUs (AMD EPYC).", "VASP, r²SCAN single point with band energies (20 atoms, 36 k-points, bands at 84 k-points): 3.1 min on 16 vCPUs (AMD EPYC).", "Together these used 1.8 vCPU-hours."]}}